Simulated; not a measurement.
{"formula": "La4InSbS9", "space_group": "P4_12_12", "property": "relaxed structure and ground state", "method": {"name": "r²SCAN", "program": "dft", "spin_orbit_shift_from": {"band gap": "r²SCAN+SOC", "formation energy": "r²SCAN+SOC"}, "in_general": "The crystal is relaxed with density functional theory in a plane-wave PAW code, using r²SCAN, a meta-GGA functional, with spin. DFT starts from a learned potential's guess (PET-MAD or PET-OMat) where that lies near the starting structure, and from the starting structure too where the guess goes far. A few collinear magnetic orders are tried wherever a moment survives, and the relaxation keeps the starting symmetry unless such an order lowers it. All this is at 0 K, for perfectly ordered crystals, without zero-point energy, spin–orbit coupling, a Hubbard U or long-range dispersion forces."}, "structure": {"cell": {"a": 10.36, "c": 28.413}, "sites": [["La", "8b", 0.0007, 0.2333, 0.1991], ["La", "8b", 0.0101, 0.351, 0.0517], ["La", "8b", 0.0566, 0.7279, 0.9072], ["La", "8b", 0.06, 0.2748, 0.9105], ["In", "8b", 0.0122, 0.7966, 0.0468], ["Sb", "8b", 0.0085, 0.1346, 0.6935], ["S", "4a", 0.1813, 0.1813, 0], ["S", "4a", 0.8095, 0.8095, 0], ["S", "8b", 0.0033, 0.6049, 0.0981], ["S", "8b", 0.0001, 0.4967, 0.717], ["S", "8b", 0.0049, 0.983, 0.103], ["S", "8b", 0.0108, 0.1727, 0.7877], ["S", "8b", 0.0194, 0.8134, 0.8001], ["S", "8b", 0.1744, 0.7017, 0.626], ["S", "8b", 0.1869, 0.2991, 0.1273], ["S", "8b", 0.1941, 0.7982, 0.5049]], "relaxed_in": "r²SCAN", "starting_structure": "a measured one from the Crystallography Open Database", "before_relaxation": {"space_group": "P4_12_12", "cell": {"a": 10.273, "c": 28.312}, "sites": [["La", "8b", 0.003, 0.2319, 0.1991], ["La", "8b", 0.0104, 0.3518, 0.0524], ["La", "8b", 0.0558, 0.729, 0.9082], ["La", "8b", 0.0597, 0.2759, 0.9116], ["In", "8b", 0.0129, 0.7966, 0.0472], ["Sb", "8b", 0.0072, 0.1386, 0.6942], ["S", "4a", 0.1834, 0.1834, 0], ["S", "4a", 0.8107, 0.8107, 0], ["S", "8b", 0.002, 0.6059, 0.0987], ["S", "8b", 0.0032, 0.4964, 0.7182], ["S", "8b", 0.0053, 0.986, 0.1022], ["S", "8b", 0.0075, 0.1763, 0.7883], ["S", "8b", 0.017, 0.8143, 0.8001], ["S", "8b", 0.1757, 0.7026, 0.6264], ["S", "8b", 0.1895, 0.2988, 0.1275], ["S", "8b", 0.194, 0.7945, 0.5035]]}}, "values": {"volume_Å3_per_atom": 25.41, "density_g_per_cm3": 4.71, "formation_energy_eV_per_atom": -1.88, "cohesive_energy_eV_per_atom": 5.03, "band_gap_eV": 2.66, "least_direct_gap_eV": 2.68, "formation_energy_with_spin_orbit_eV_per_atom": -1.879, "band_gap_with_spin_orbit_eV": 2.6, "magnetic_order": "none"}, "measured": ["The calculation began from the structure of COD 4117406 (Zhao et al., Journal of the American Chemical Society, 2012, doi:10.1021/ja2109008)."], "notes_on_the_results": {"notes": ["Relaxed La₄InSbS₉: space group P4_12_12, 120 atoms in the primitive cell, 25.41 Å³ per atom, 4.71 g/cm³", "Neighbours: La1 has 8 S (6 at 2.84 to 2.95 and 2 at 3.55 to 3.61 Å) [1 more S at 3.77 Å]. La2 and La4 have 8 S (6 at 2.85 to 3.00 and 2 at 3.68 to 3.83 Å) [more S from 4.08 Å]. La3 has 8 S (7 at 2.86 to 3.19 and 1 at 3.77 Å). In has 4 S at 2.45 to 2.51 Å [InS₄ tetrahedron, angles 104 to 115°]. Sb has 4 S at 2.45 to 2.85 Å [SbS₄, all to one side, with angles of 80 to 163°]. S1 has 4 La (2 at 2.90 and 2 at 3.00 Å). S2 has 2 In at 2.49 Å (112° apart) and 4 La (2 at 3.61 and 2 at 3.77 Å). S3 has 1 In at 2.46 Å and 3 La (2 at 2.94 and 1 at 2.97 Å). S4, S8 and S9 have 4 La at 2.84 to 2.96 Å. S5 has 1 In at 2.51 Å, 1 Sb at 2.85 Å and 2 La at 2.93 and 2.98 Å. S6 has 2 Sb at 2.47 and 2.71 Å and 3 La (1 at 2.94, 1 at 3.68 and 1 at 3.70 Å). S7 has 1 Sb at 2.45 Å and 3 La (1 at 2.92, 1 at 2.95 and 1 at 3.19 Å). S10 has 1 In at 2.45 Å and 4 La (2 at 2.94 to 3.02 and 2 at 3.55 to 3.83 Å). The shortest La–Sb distance is 3.82 Å and Sb–Sb 3.83 Å.", "Formation energy: −1.880 eV per atom, from double hcp La (space group P6_3/mmc), tetragonal In (space group I4/mmm), rhombohedral Sb (space group R-3m) and orthorhombic S₈ (space group Fddd).", "Magnetism: no moments survive from a start with parallel spins.", "Band gap (r²SCAN): 2.66 eV, indirect, from Γ to M. The least direct gap is 2.68 eV, at Γ.", "Band gap in r²SCAN, with spin–orbit coupling: 2.60 eV, against 2.66 eV without it. With it the least direct gap is 2.62 eV.", "In r²SCAN the coupling raises the formation energy by 0.001 eV per atom, to −1.879."]}, "run_times": {"this_calculation": ["The learned potential PET-MAD, first guess at the structure, which DFT may not use (120 atoms): 14 s on 4 vCPUs (Intel Xeon).", "r²SCAN single point, 3 runs (120 atoms): from 38 s (4 k-points) to 3.3 min (9 k-points, spin-polarised) on 16 vCPUs (AMD EPYC), summing to 5.4 min.", "r²SCAN relaxation (120 atoms, 9 k-points, 7 steps): 2.5 min on 16 vCPUs (AMD EPYC).", "r²SCAN single point with band energies, 3 runs (120 atoms, 9 k-points): from 2.8 min (bands at 12 k-points) to 9.7 min (bands at 17 k-points) on 16 vCPUs, summing to 17 min.", "r²SCAN+SOC single point with band energies (120 atoms, 4 k-points, bands at 10 k-points): 13 min on 16 vCPUs (AMD EPYC).", "Together these used 9.9 vCPU-hours."]}}